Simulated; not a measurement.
{"formula": "SrHfN2", "space_group": "R-3m", "property": "relaxed structure and formation energy", "method": {"name": "r²SCAN", "program": "dft", "known_error": "On compounds other than oxides and halides in our tests, it missed measured formation enthalpies by 0.06 eV per atom and volumes by 1.6% on average. Its competing phases and elements may have used any of our builds. Put on one zero, their energies agreed within 0.13 meV per atom in nine of ten, but about one magnetic run in fifty ended in another state."}, "notes": ["A learned potential took the relaxation's first steps, and DFT finished it. No distortion of lower symmetry was looked for, except any that an order of spins or orbitals brings, so the crystal may be unstable against one.", "The values with spin–orbit coupling rest on a further run, with no atom moved. All the others leave it out.", "The hull is built from a list of measured and predicted phases of these elements, in the same method. Most of those were relaxed by a learned potential and then loosely by DFT, which in a few left the potential's cell as it was.", "In our tests the cohesive energies of 22 transition metals missed by 0.4 eV per atom on average, and a compound carries its elements' errors in proportion.", "The formation energy is relative to fcc Sr (ferromagnetic in r²SCAN, unlike the real metal; the moments lower that metal by about 8 meV per Sr atom), hcp Hf and N₂ molecules.", "A real form can lie above another if it is made at high pressure or temperature. DFT can also misrank two forms, as r²SCAN puts rutile above anatase, and hcp Co above bcc."], "caution": "Some of these results are doubtful; see the notes after them.", "values": {"formation_energy_eV_per_atom": -1.599, "energy_above_hull_meV_per_atom": 17, "cohesive_energy_eV_per_atom": 6.03, "band_gap_eV": 0.63, "gap_is_direct": false, "least_direct_gap_eV": 1.23, "density_g_per_cm3": 8.56, "volume_Å3_per_atom": 14.27, "magnetic_order": "none", "formation_energy_with_spin_orbit_eV_per_atom": -1.596, "band_gap_with_spin_orbit_eV": 0.59, "least_direct_gap_with_spin_orbit_eV": 1.17, "dimensions_of_bonding": 3, "is_polar": false, "nearest_neighbours_Å": {"Hf–N": 2.26, "Sr–N": 2.63}, "neighbours": {"Sr": "6 N at 2.63 Å [SrN₆ octahedron, angles 79 to 101°]", "Hf": "6 N at 2.26 Å and 6 Hf at 3.34 Å [HfN₆ octahedron, angles 85 to 95°]", "N": "3 Hf at 2.26 Å and 3 Sr at 2.63 Å"}, "shortest_distances_of_other_pairs_Å": {"Sr–Sr": 3.34, "Sr–Hf": 3.53}, "lowest_mixture_of_other_formulas": [{"formula": "SrHf4N6", "space_group": "Cmcm", "share_of_atoms": 0.55, "formation_energy_eV_per_atom": -1.823, "structure_is_from": "Alexandria"}, {"formula": "Sr4HfN4", "space_group": "P-1", "share_of_atoms": 0.45, "formation_energy_eV_per_atom": -1.156, "structure_is_from": "our own calculations"}], "energy_above_that_mixture_meV_per_atom": -76}, "structure": {"cell": {"a": 3.341, "c": 17.712}, "sites": [["Sr", "3a", 0, 0, 0], ["Hf", "3b", 0, 0, 0.5], ["N", "6c", 0, 0, 0.2328]], "relaxed_in": "r²SCAN", "before_relaxation": {"source": "a calculated one from the Materials Project", "space_group": "R-3m", "cell": {"a": 3.357, "c": 17.766}, "sites": [["Sr", "3a", 0, 0, 0], ["Hf", "3b", 0, 0, 0.5], ["N", "6c", 0, 0, 0.2326]]}}, "notes_on_the_results": {"notes": ["With a gap as narrow as this crystal's, r²SCAN can put the wrong valley lowest, as it does in Ge.", "Through its 6 N, Sr shares edges with 6 Sr and 6 Hf, and corners with 6 Hf. Through its 6 N, Hf shares edges with 6 Sr and 6 Hf, and corners with 6 Sr.", "The crystal lies 17 meV per atom above another structure of this formula, one from the Materials Project in space group P4/nmm. That structure has a formation energy of −1.616 eV per atom and 16.6 Å³ per atom, and is listed with 8 atoms in its primitive cell. On its own mesh of k-points, that structure's gap is 2.0 eV in r²SCAN.", "The relaxed crystal is itself among the listed phases, one from the Materials Project, and the Materials Project or the COD lists a sample in its space group.", "No moments survive from a start with parallel spins.", "The band gap is indirect, from Γ to the zone-boundary point k = (0, 0.5, 1). The least direct gap lies at the zone-boundary point k = (0, 0.5, 1). Here k is in the reciprocal axes of the conventional cell.", "At its size, the gap in r²SCAN is typically 20 to 40% too narrow, by our tests, and can be under half the real one."]}, "run_times": {"relaxation_and_ground_state": ["r²SCAN single point, 3 runs (4 atoms): from 3 s (196 k-points, spin-polarised) to 7 s (864 k-points) on 4 vCPUs, summing to 16 s.", "r²SCAN relaxation (4 atoms, 432 k-points, 7 steps): 8 s on 4 vCPUs (Intel Xeon Platinum 8259CL).", "r²SCAN single point with band energies, 2 runs (4 atoms, 400 k-points): 5 s (bands at 213 k-points) and 7 s (bands at 8 k-points) on 4 vCPUs.", "r²SCAN+SOC single point with band energies (4 atoms, 256 k-points, bands at 10 k-points): 8 s on 4 vCPUs (Intel Xeon Platinum 8488C).", "Together these used 2.9 vCPU-minutes."]}}